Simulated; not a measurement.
{"formula": "Y2ZnSe4", "space_group": "Fd-3m", "property": "large polarons", "method": {"name": "r²SCAN+rVV10, by Fröhlich's model and Feynman's solution of it, from the band masses, the Born charges and the vibrations at Γ, with the response to a field in r²SCAN", "program": "dft", "known_error": "In our tests on six simple semiconductors and halides, the electrons' coupling lay within 20% of the value that follows from measurements in five (listed by Devreese, arXiv:cond-mat/0004497) and was half of it in CuCl (whose measured phonon we took from memory), and holes, edges of d or f bands and compounds of Pb, Bi or Po weren't tested."}, "notes": ["Spin–orbit coupling is left out. Where an edge is made of the levels of Se, other than s levels, it can change that carrier's mass severalfold, and the other values change with the mass.", "Masses are in electron masses, at the polar phonons' energy from each band edge, and α is the Fröhlich coupling. The model leaves out short-range forces, which can trap a carrier whatever its α.", "The remaining notes are on the crystal's structure and ground state.", "A real form can lie above another if it is made at high pressure or temperature. DFT can also misrank two forms, as r²SCAN puts rutile above anatase, and hcp Co above bcc."], "caution": "Some of these results are doubtful; see the notes after them.", "values": {"electron_frohlich_coupling": 0.785, "electron_polaron_binding_meV": 22, "electron_polaron_mass_m_e": 0.23, "hole_frohlich_coupling": 1.44, "hole_polaron_binding_meV": 41, "hole_polaron_mass_m_e": 1.1, "mean_longitudinal_polar_phonon_meV": 28}, "structure": {"origin_choice": 2, "cell": {"a": 11.412}, "sites": [["Y", "16c", 0, 0, 0], ["Zn", "8b", 0.375, 0.375, 0.375], ["Se", "32e", 0.2492, 0.2492, 0.2492]], "relaxed_in": "r²SCAN+rVV10", "starting_structure": "a calculated one from the Materials Project"}, "ground_state": {"method": "r²SCAN+rVV10", "program": "dft", "energy_above_hull_meV_per_atom": 47, "magnetic_order": "none"}, "notes_on_the_results": {"notes": ["ε∞ is 6.79 and ε₀ is 14.6, and 1/ε∞ − 1/ε₀, as a mean over directions, is 0.0788. The longitudinal polar modes that screen most lie between 25 and 31 meV.", "Electrons, at Γ: the conductivity mass is 0.20, and α uses ⟨√m⟩² = 0.20. Summed over the polar modes, α is 0.78, and with a mean phonon of 28 meV the length √(ħ/2mω) is 26.0 Å. The polaron is bound by 22.2 meV, and its mass is 0.23.", "Holes, at Γ: the conductivity mass is 0.80, and α uses ⟨√m⟩² = 0.68, over 3 bands. Summed over the polar modes, α is 1.44, and with a mean phonon of 28 meV the length √(ħ/2mω) is 14.2 Å. The polaron is bound by 41.1 meV, and its mass is 1.1. By direction and band, the masses run from about 0.17 to 1.8 or more, so one mass stands for them only roughly.", "With so narrow a calculated gap, ε∞ and a light band's mass can be far off, and the polarons' values with them.", "The remaining notes are on the crystal's structure and ground state.", "Another structure of this formula, one built by analogy with a form of Y₂ZnS₄, in space group Pnma, lies 24 meV per atom below the crystal.", "At its size, the gap in r²SCAN+rVV10 is typically 20 to 40% too narrow, by our tests, and can be under half the real one."]}, "run_times": {"this_property": ["r²SCAN+rVV10 finite-difference Γ-point phonons with their ground state (14 atoms, 5×5×5 k-mesh): 59 s on 16 vCPUs (AMD EPYC).", "r²SCAN DFPT permittivity and Born charges with their ground state (14 atoms, 5×5×5 k-mesh, 7×7×7 k-mesh for the density and further k-points of its own for the field's response): 88 s on 16 vCPUs (AMD EPYC).", "r²SCAN+rVV10 single point with band energies (14 atoms, 4×4×4 k-mesh, bands at 49 k-points): 11 s on 16 vCPUs (AMD EPYC).", "Together these used 42 vCPU-minutes."]}}